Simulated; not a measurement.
{"reaction": "SnCl4(OH2) → SnCl4 + H2O", "what": "Loss of OH2 from aquatetrachlorotin as a neutral molecule, in the gas", "ligands": {"OH2": "aqua"}, "about": "Each species is calculated as one uncharged molecule in vacuum, in its lowest form found, whatever its form in a real solid, liquid or vapour. Molecules are chosen to fill series, and some have never been made.", "series": ["Loss of OH2 from MCl4(OH2) as a neutral molecule, in the gas", "Loss of L from SnCl4L as a neutral molecule, in the gas"], "method": {"program": "The DFT code, in Gaussian basis sets, with all electrons and scalar relativity (X2C).", "structures": "Shapes, conformers and spins were searched with the learned potential OrbMol-v2. The lowest few of each spin were then relaxed in PBE0-D3(BJ), which also gave the harmonic vibrations. That used x2c-TZVPPall on C and H, and the energies' basis on other atoms.", "energies": "Single points on those structures, each with a search for lower electronic states, in x2c-TZVPPall (quadruple zeta from K on) with added diffuse functions, and with no counterpoise correction. Open shells are unrestricted, and so is a singlet where that lowers it. Each species has the spin that is lowest in ωB97M-V, which is the main method. ωB97M(2) is a double hybrid.", "CCSD(T)": "On restricted Hartree–Fock orbitals, in x2c-TZVPPall, plus MP2's change on going to x2c-QZVPPall with added diffuse functions. Hf to Hg instead have cc-pwCVTZ-PP and cc-pwCVQZ-PP, with core potentials. The valence is correlated, with any shells just under it, and the rest is frozen. It isn't extrapolated to a complete basis.", "thermal_terms": "An ideal gas at 1 bar, of rigid rotors with PBE0-D3(BJ)'s unscaled harmonic vibrations. The entropy of modes under about 100 cm⁻¹ is damped by Grimme's formula. Only one conformer counts, so entropies and free energies of floppy molecules are rough. All the methods share these terms, and the spin–orbit shift.", "charges_and_bond_orders": "Intrinsic charges and spin populations come from the DFT code's own form of intrinsic atomic orbitals, and bond orders are Wiberg–Mayer indices in similar orbitals.", "spin_orbit_coupling": "Its shift is that of self-consistent two-component PBE0, in a triple-zeta basis with spin–orbit core potentials on heavy atoms. A light degenerate radical has its first-order lowering instead, and a free F, Cl or Br atom has its hydride's shift plus that lowering (an atom's from the DFT code's built-in PBE atom)."}, "check_against_measurements": "This reaction counts as unchecked, as the check had too few cases like it. On 25 measured binding enthalpies of neutral ligands (mostly CO on transition metals, and amines and ethers on group 13), ωB97M-V is off by a mean of 13 kJ/mol (12%), and misses the marks that were set beforehand.", "check_of_the_search": "Of 139 random reactions that were searched again, with 2.5 times the effort and other random starts, 0 of 263 species and 2 of 32 saddles came out over 4 kJ/mol lower. The largest fall in a barrier was 41 kJ/mol (13%). The reaction enthalpies moved by a mean of 0.1 kJ/mol (0.04%). That leaves out 1 whose repeat hadn't ended.", "products_less_reactants": {"enthalpy_at_298_K_kJ_per_mol": {"ωB97M-V": 28.4, "PBE0-D3(BJ)": 25.4, "r²SCAN-D4": 30.6, "ωB97M(2)": 25.3, "CCSD(T)": 22.0}, "agreement": "The 5 values agree on its sign. They span 9 kJ/mol, or 30% of ωB97M-V's.", "its_parts_kJ_per_mol": {"ωB97M-V electronic energy": 35.1, "spin–orbit shift": -0.1, "PBE0-D3(BJ) zero-point energy": -8.5, "heating to 298 K": 1.9}, "PBE0-D3(BJ)_entropy_at_298_K_J_per_mol_K": 117, "ωB97M-V_Gibbs_energy_at_1_bar_kJ_per_mol": {"298 K": -6, "500 K": -30, "700 K": -53}, "D3(BJ)_dispersion's_part_of_PBE0's_value_kJ_per_mol": 8.0}, "the_broken_bond_in_PBE0-D3(BJ)": {"ligand": "OH2", "distances_Å": {"Sn–O": 2.473}, "bond_order": 0.18, "relaxed_force_constant_N_per_m": 23, "ligand's_intrinsic_charge_e": 0.1, "ligand's_Bader_charge_e": 0.04, "electronic_energy_to_part_the_unrelaxed_fragments_kJ_per_mol": 56, "their_relaxation_afterwards_kJ_per_mol": {"the rest": -23, "the ligand": 0}}, "ceilings_on_the_rate": {"method": "A rough ceiling, as no path was searched: the equilibrium constant, times the rate at which the two products would rejoin if every collision of hard spheres 5 Å across did so, and at most kT/h. A barrier to rejoining, a change of spin or the need to line up makes the real rate lower, perhaps by powers of ten. It's the forward rate alone, in the high-pressure limit, so a small molecule at a reactor's pressure can be far slower, and a surface far faster. The rates aren't checked against measurements, and an error of 10 kJ/mol changes one 8-fold at 300 °C. The methods share their entropies, whose error can be tenfold too, and isn't in the spread.", "200 °C": {"log10_of_the_rate_per_s": {"ωB97M-V": 13.0, "PBE0-D3(BJ)": 13.0, "r²SCAN-D4": 12.7, "ωB97M(2)": 13.0, "CCSD(T)": 13.0}, "spread_across_methods_in_powers_of_ten": 0.3, "at the cap that kT/h sets": ["PBE0-D3(BJ)", "ωB97M(2)", "CCSD(T)"], "in_ωB97M-V": {"set_by": "the products' parting", "ΔH_kJ_per_mol": 26, "log10_of_the_prefactor_of_exp(−ΔH/RT)_per_s": 15.9}}, "300 °C": "In every method it's at the cap that kT/h sets, 10^13.1 per s, so the energies don't limit it.", "400 °C": "In every method it's at the cap that kT/h sets, 10^13.1 per s, so the energies don't limit it."}, "species": [{"species": "SnCl4(OH2)", "name": "aquatetrachlorotin", "formula": "H2Cl4OSn", "spin": "singlet", "starts_relaxed": {"by the learned potential": 40, "by DFT, until clearly higher": 4}, "in_PBE0-D3(BJ)": {"bonds_to_the_centre": [{"ligand": "Cl", "count": 3, "distances_Å": {"Sn–Cl": 2.319}, "bond_order": 0.8, "relaxed_force_constant_N_per_m": 222, "ligand's_intrinsic_charge_e": -0.36}, {"ligand": "Cl", "count": 1, "distances_Å": {"Sn–Cl": 2.295}, "bond_order": 0.84, "relaxed_force_constant_N_per_m": 240, "ligand's_intrinsic_charge_e": -0.33}, {"ligand": "OH2", "count": 1, "distances_Å": {"Sn–O": 2.473}, "bond_order": 0.18, "relaxed_force_constant_N_per_m": 23, "ligand's_intrinsic_charge_e": 0.1}], "angles_degrees": {"Cl–Sn–Cl": [100, 102, 116, 117], "Cl–Sn–O": [78, 81, 176]}, "centre's_charge_e": {"intrinsic": 1.32, "Bader": 2.13}, "dipole_moment_D": 3.92, "highest_filled_level_eV": -9.1, "orbital_gap_eV": 6.13, "zero_point_energy_kJ_per_mol": 78.0, "entropy_at_298_K_J_per_mol_K": 436, "strongest_harmonic_infrared_bands_[cm⁻¹,km/mol]": [[372, 86], [382, 65], [476, 306], [1619, 84], [3899, 110]], "atoms_Å": "Sn 0.000 0.000 0.000; Cl 1.938 -0.576 -1.136; Cl -1.635 -0.667 -1.466; Cl 0.257 -1.283 1.916; Cl 0.323 2.287 0.221; O -1.977 0.666 1.328; H -1.923 0.208 2.173; H -1.896 1.607 1.517"}}, {"species": "SnCl4", "name": "tin tetrachloride", "formula": "Cl4Sn", "spin": "singlet", "starts_relaxed": {"by the learned potential": 16, "by DFT, until clearly higher": 3}, "in_PBE0-D3(BJ)": {"bonds_to_the_centre": [{"ligand": "Cl", "count": 4, "distances_Å": {"Sn–Cl": 2.289}, "bond_order": 0.85, "relaxed_force_constant_N_per_m": 251, "ligand's_intrinsic_charge_e": -0.33}], "angles_degrees": {"Cl–Sn–Cl": [109, 110]}, "centre's_charge_e": {"intrinsic": 1.31, "Bader": 2.07}, "dipole_moment_D": 0.0, "highest_filled_level_eV": -9.78, "orbital_gap_eV": 6.59, "zero_point_energy_kJ_per_mol": 12.7, "entropy_at_298_K_J_per_mol_K": 364, "strongest_harmonic_infrared_bands_[cm⁻¹,km/mol]": [[123, 30], [403, 194]], "atoms_Å": "Sn 0.000 0.000 0.000; Cl -1.517 -1.010 -1.386; Cl 2.059 0.006 -1.000; Cl -0.657 2.154 0.410; Cl 0.115 -1.151 1.976"}}, {"species": "H2O", "name": "water", "formula": "H2O", "smiles": "O", "spin": "singlet"}], "run_times": ["search over shapes, conformers and spins, with the learned potential OrbMol-v2, 3 runs (3 to 8 atoms): 13 to 55 s each on 4 vCPUs (AMD EPYC).", "PBE0-D3(BJ) relaxations and vibrations, in the DFT code, 3 runs (3 to 8 atoms): 7 to 665 s each on 4 vCPUs (AMD EPYC).", "single points in four functionals, with PBE0's charges and bond orders, in the DFT code, 3 runs (3 to 8 atoms): 13 to 99 s each on 4 vCPUs (AMD EPYC).", "PBE0 single points without and with spin–orbit coupling, in the DFT code, 3 runs (3 to 8 atoms): 3 to 15 s each on 4 vCPUs (AMD EPYC).", "CCSD(T) in a triple-zeta basis, and MP2 in a quadruple-zeta one, in the DFT code (8 atoms): 53 s on 16 vCPUs (AMD EPYC).", "CCSD(T) in a triple-zeta basis, and MP2 in a quadruple-zeta one, in the DFT code (5 atoms): 21 s on 8 vCPUs (AMD EPYC).", "CCSD(T) in a triple-zeta basis, and MP2 in a quadruple-zeta one, in the DFT code (3 atoms): 3 s on 4 vCPUs (AMD EPYC).", "PBE0-D3(BJ) single points of the two unrelaxed fragments, in the DFT code (5 atoms): 14 s on 4 vCPUs (AMD EPYC)."]}